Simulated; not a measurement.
{"formula": "Sr2ZnAsN", "space_group": "P2_1/m", "property": "refractive index and optical absorption", "method": {"name": "r²SCAN by independent particles, moved to HSE06's gap, without excitons, local fields, phonons or spin–orbit coupling", "program": "dft", "known_error": "In our tests on 54 crystals with direct gaps over 1.2 eV, it missed the refractive index measured below the gap by 3% on average, while Abbe numbers were about a quarter too high, and absorption near the edge was often only half the measured."}, "notes": ["The onsets share the error of HSE06's gap. In our tests on 150 semiconductors to which it gave 1 to 4 eV, HSE06 missed the measured gap by 0.3 eV on average, and was up to about 1 eV too narrow in ionic ones."], "caution": "Some of these results are doubtful; see the notes after them.", "structure": {"cell": {"a": 6.885, "b": 4.024, "c": 8.589, "beta": 108.11}, "sites": [["Sr", "2e", 0.1851, 0.25, 0.3767], ["Sr", "2e", 0.2015, 0.25, 0.9665], ["Zn", "2e", 0.5355, 0.25, 0.751], ["As", "2e", 0.6789, 0.25, 0.3008], ["N", "2e", 0.8265, 0.25, 0.8278]], "relaxed_in": "r²SCAN", "starting_structure": "a calculated one from the Alexandria database"}, "values": {"refractive_index_at_long_wavelengths": 2.74, "electronic_permittivity": 7.49, "refractive_index_at_589_nm": 3.24, "refractive_index_at_589_nm_by_polarisation": {"at 5° from c": 2.87, "nearly perpendicular to the bc plane": 3.25, "along b": 3.56}, "birefringence_at_long_wavelengths": 0.388, "birefringence_at_589_nm": 0.694, "abbe_number": null, "onset_of_direct_absorption_at_1_per_μm_eV": 1.8, "onset_above_band_gap_eV": 0.29, "onset_of_direct_absorption_at_10_per_μm_eV": 2.48, "direct_absorption_at_589_nm_per_μm": 2.3, "efficiency_of_an_ideal_solar_cell_0.5_μm_thick_by_direct_absorption_percent": 23.9}, "ground_state": {"method": "r²SCAN", "program": "dft", "energy_above_hull_meV_per_atom": 0, "magnetic_order": "none"}, "notes_on_the_results": {"notes": ["Every transition is moved up by 0.27 eV, which makes the least direct gap 1.54 eV, as in HSE06. The band gap in HSE06 is 1.51 eV, and without phonons nothing is absorbed between the two.", "The transition across r²SCAN's least direct gap, at Γ, is allowed: its Kane energy 2|p|²/m is 2.40 eV, as a mean over polarisations.", "Some polarisation reaches 1 per μm at 1.57 eV, and at 2.51 eV all of them do, a spread of 0.94 eV. The first polarisation lies along b and the last at 14° from c, 90° apart.", "Up to 9 eV, the mean ε₂, smoothed, has a peak of 11 at 3.2 eV.", "Light of 589 nm lies above the direct gap, so the index there is the real part of a complex one, which we haven't tested and which can change fast with the wavelength. The mean index rises by 0.6209 from 656 to 486 nm, for an Abbe number of 3.6, which doesn't count, since the crystal absorbs at or near those wavelengths.", "Sunlight (AM1.5G) offers 28.7 mA/cm² above the band gap of 1.51 eV, of which a film 500 nm thick on a mirror, with no reflection at its front, absorbs 21.5. With only the radiative loss of a perfect absorber with that gap, a film's efficiency would be 23.9%.", "The remaining notes are on the crystal's structure and ground state.", "At its size, the gap in r²SCAN is typically 20 to 40% too narrow, by our tests, and can be under half the real one."]}, "run_times": {"this_property": ["HSE06 single point with band energies (10 atoms, 72 k-points, bands at 5 k-points): 26 s on 16 vCPUs (AMD EPYC).", "r²SCAN single point with independent-particle optics, 2 runs (10 atoms, 72 k-points): 24 s (1 k-point for the optics, 35 empty bands) and 12 min (63 empty bands) on 4 vCPUs (AMD EPYC).", "Together these used 56 vCPU-minutes."]}}